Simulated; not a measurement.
{"formula": "AmTiSi3O9", "space_group": "P-6c2", "property": "relaxed structure and formation energy", "method": {"name": "r²SCAN+U (U = 1.4 eV on Ti)", "program": "dft", "known_error": "On oxides and halides with a U in our tests, it missed measured formation enthalpies by 0.03 eV per atom and volumes by 1% on average."}, "notes": ["DFT took every step of the relaxation. No distortion of lower symmetry was looked for, except any that an order of spins or orbitals brings, so the crystal may be unstable against one.", "The values with spin–orbit coupling rest on a further run, with no atom moved and the spins started along c. All the others leave it out. With Pa to Cm we haven't tested the coupling's effect on the formation energy against measurement, and it can differ much between functionals and between programs.", "The hull is built from a list of measured and predicted phases of these elements, in the same method. Most of those were relaxed by a learned potential and then loosely by DFT, which in a few left the potential's cell as it was.", "The energies of the metals with a U, and of O₂, F₂ and Cl₂, each have a shift that is fitted to measured formation enthalpies.", "The density takes Am's mass number as 243.", "The states at the Fermi level are averaged over about 0.1 eV.", "A label such as O1 counts that element's sites, in the structure's order.", "Our list of phases has no other structure of this formula, so none was compared.", "Nearly all the compounds of Am from which the hull is built are copies of like elements' compounds, so a missing competing phase is likelier than usual.", "A partly filled 5f shell has several states in r²SCAN, and a calculation can end in one that is up to 0.1 eV per atom above the lowest, with another gap and another ranking of the magnetic orders. In our tests against measurement, r²SCAN bound trivalent americium too weakly, by about 0.8 eV for each Am atom, and tetravalent by 0.4. So it can make americium divalent where it really isn't.", "The moments on americium are the spins alone, without the orbital moment. In trivalent americium, the usual kind, the orbital moment cancels the spin, so americium may really have no moment.", "Americium has no stable isotope, so this crystal is radioactive.", "r²SCAN+U can choose the wrong magnetic order, or give one to a crystal that really has none."], "caution": "Some of these results are doubtful; see the notes after them.", "structure": {"cell": {"a": 6.492, "c": 9.857}, "sites": [["Am", "2a", 0, 0, 0], ["Ti", "2c", "1/3", "2/3", 0], ["Si", "6k", 0.4343, 0.0439, 0.25], ["O", "6k", 0.4114, 0.2834, 0.25], ["O", "12l", 0.0958, 0.4016, 0.1124]], "relaxed_in": "r²SCAN+U (U = 1.4 eV on Ti)", "before_relaxation": {"source": "a guess, made by putting other elements into another crystal's structure, with its cell estimated from like compounds, by learned potentials and a fit to DFT's volumes", "space_group": "P-6c2", "cell": {"a": 6.519, "c": 9.779}, "sites": [["Am", "2a", 0, 0, 0], ["Ti", "2c", "1/3", "2/3", 0], ["Si", "6k", 0.4361, 0.0442, 0.25], ["O", "6k", 0.4123, 0.2822, 0.25], ["O", "12l", 0.0965, 0.4045, 0.1119]]}}, "values": {"formation_energy_eV_per_atom": -3.172, "energy_above_hull_meV_per_atom": 39, "band_gap_eV": 0.0, "states_at_fermi_level_per_eV_per_atom": 0.32, "unenhanced_sommerfeld_coefficient_mJ_per_K2_per_mol_of_atoms": 0.76, "density_g_per_cm3": 4.79, "volume_Å3_per_atom": 12.85, "magnetic_order": "ferromagnetic", "kind_of_order_is_decided_in_this_method": false, "net_moment_μB_per_formula_unit": 7.0, "formation_energy_with_spin_orbit_eV_per_atom": -3.165, "band_gap_with_spin_orbit_eV": 0.0, "states_at_fermi_level_with_spin_orbit_per_eV_per_atom": 0.46, "dimensions_of_bonding": 3, "is_polar": false, "nearest_neighbours_Å": {"Si–O": 1.61, "Ti–O": 1.98, "Am–O": 2.61}, "neighbours": {"Am": "6 O at 2.61 Å", "Ti": "6 O at 1.98 Å [TiO₆ octahedron, angles 82 to 95°]", "Si": "4 O (2 at 1.61 and 2 at 1.63 Å) [SiO₄ tetrahedron, angles 106 to 114°]", "O1": "2 Si at 1.63 Å (132° apart)", "O2": "1 Si at 1.61 Å, 1 Ti at 1.98 Å (Si–O–Ti 133°) and 1 Am at 2.61 Å"}, "shortest_distances_of_other_pairs_Å": {"Si–Si": 2.99, "Ti–Si": 3.3, "Am–Si": 3.65, "Am–Ti": 3.75}, "lowest_mixture_of_other_formulas": [{"formula": "AmTiSiO5", "space_group": "Cc", "share_of_atoms": 0.571, "formation_energy_eV_per_atom": -3.281, "structure_is_by_analogy": true}, {"formula": "SiO2", "space_group": "P3_221", "share_of_atoms": 0.429, "formation_energy_eV_per_atom": -3.12, "structure_is_from": "the Materials Project"}], "energy_above_that_mixture_meV_per_atom": 39}, "notes_on_the_results": {"notes": ["Through its 6 O, Am shares edges with 3 Ti, and corners with 6 Si. Through its 6 O, Ti shares edges with 3 Am, and corners with 6 Si. Through its 4 O, Si shares corners with 2 Am, 2 Ti and 2 Si (Si–O–Si 132°).", "The formation energy is relative to distorted double hcp Am (antiferromagnetic in r²SCAN, unlike the real metal), Ti's fitted energy, diamond Si and O₂'s fitted energy.", "The relaxed crystal is itself among the listed phases, one built by analogy with a form of BaTiSi₃O₉.", "The magnetic order is undecided, since the lowest states are too close to rank with confidence.", "Occupations of the d shells' natural orbitals, out of 1 for each spin, with U = 1.4 eV on Ti: Ti, majority 0.34, 0.27 × 2, 0.15 × 2 and minority 0.26 × 2, 0.13 × 2, 0.12.", "The electrons with a U may settle in several states, and this is the lowest that a search found in this cell.", "Any gap is under 0.05 eV, as the valence and conduction bands touch or nearly do. r²SCAN puts the filled 5f levels of americium too high and the empty ones too low, which can close a gap, and then makes its magnetic order unreliable.", "The crystal comes out as a metal with its U, which suits insulators: a U favours moments, and an order of charges or orbitals that would open a gap can be missed."]}, "run_times": {"relaxation_and_ground_state": ["r²SCAN+U single point, 6 runs (28 atoms, spin-polarised): from 60 s (48 k-points, light settings) to 1.9 min (18 k-points, light settings) on 4 vCPUs (Intel Xeon), summing to 8.5 min.", "r²SCAN+U single point, 12 runs (spin-polarised): from 34 s (28 atoms, 75 k-points, light settings) to 4.9 min (56 atoms, 54 k-points, light settings) on 16 vCPUs (Intel Xeon), summing to 22 min.", "r²SCAN+U search for the lowest filling of the orbitals, 2 runs (28 atoms, 18 k-points, spin-polarised, light settings): 48 s to 1.7 min each on 4 vCPUs (Intel Xeon).", "r²SCAN+U relaxation, 2 runs (28 atoms, spin-polarised): 5.0 min (144 k-points, 7 steps) and 9.6 min (120 k-points, 10 steps) on 16 vCPUs (Intel Xeon).", "r²SCAN+U single point with band energies, 2 runs (28 atoms, 320 k-points, spin-polarised): 2.1 min (bands at 17 k-points) and 3.5 min (bands at 74 k-points) on 16 vCPUs (Intel Xeon).", "r²SCAN+U single point with density of states (28 atoms, 75 k-points, 600-point k-mesh for the density of states, spin-polarised): 83 s on 16 vCPUs (Intel Xeon).", "r²SCAN+U+SOC single point with density of states (28 atoms, 75 k-points, 600-point k-mesh for the density of states): 19 min on 16 vCPUs (Intel Xeon).", "Together these used 17 vCPU-hours."]}}